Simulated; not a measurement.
{"property": "adsorption energy", "adsorbate": "H2O", "adsorbate_name": "water", "adsorbate_formula": "H2O", "surface": "bare bixbyite In₂O₃(111)", "series": ["Adsorption of the hydrides of C, N, O and F on bare bixbyite In₂O₃(111), changing the element", "Adsorption of water and the alcohols, ROH, on bare bixbyite In₂O₃(111), changing the group R", "Adsorption of OHx on bare bixbyite In₂O₃(111), changing the number of H", "Adsorption of oxidants on bare bixbyite In₂O₃(111), changing the oxidant", "Adsorption of H2O on bare oxides, changing the oxide", "Adsorption of H2O on bixbyite In₂O₃(111), changing how the surface is ended"], "definition": "The energy of the slab with one adsorbate, less those of the relaxed clean slab and the free adsorbate, so that a negative one means binding. It has no zero-point, thermal or spin–orbit term.", "method": "Plane-wave PAW DFT, with a dipole correction and Gaussian smearing of 0.01 eV, extrapolated to none. r²SCAN+rVV10 relaxed the slabs at a cutoff of 570 eV with the Γ point. rev-vdW-DF2, RPBE-D3, HSE06-D3 and ωB97M-V are self-consistent single points on those structures, at 510 eV (570 for ωB97M-V). D3 is the dftd3 library's, with zero damping for RPBE and Becke–Johnson damping for HSE06. The free adsorbate is in a box, at Γ. The DFT code's cutoffs are the middle of a smooth edge, and its single points have its search for lower electronic states. The slab's runs have no spin, and that with the adsorbate was tested for a magnetic state.", "slab": "The slab was cut from the bulk crystal, with 3 trilayers, of which the lowest is held. Its back is bare and relaxed. Its cell has 72 O and 48 In, and one adsorbate on one side, which is 0.56 per nm².", "search": "The learned potential PET-MAD with D3 proposed poses from 80 starts and 24 further moves. DFT took a few steps in 10 trials, and went on to relax 4. The search was for the whole molecule, and didn't look for its reactions, whose products may lie much lower. Starts were put in contact, so a barrier may lie between the gas and a structure here.", "known_errors": "Against 25 measured energies of small molecules on bare MgO, TiO₂ and ZnO, r²SCAN+rVV10 passed our check. It missed them by 0.12 eV on average (20% of their mean), always binding too strongly, and changes between like cases by 0.08 eV (23%). The other methods' errors in the energies were 9% in rev-vdW-DF2, 17% in RPBE-D3, 24% in HSE06-D3 and 19% in ωB97M-V. In 76 adsorptions of molecules on silicon and, less often, its oxide and nitride, mostly weak ones, the mean differences from our values corrected to CCSD(T) were 8% (0.05 eV) for r²SCAN+rVV10, 10% for rev-vdW-DF2, 12% for ωB97M-V, 15% for RPBE-D3 and 17% for HSE06-D3. In 70 random cases, two searches that were at least as thorough as this one differed by over 0.05 eV in five (by up to 1.2 eV, or about 50%), and in a sixth only one of them found a minimum with the molecule whole. So a lower structure is missed in a few per cent or more. In 25 cases, 1.3 to 2 times the area moved the energy by 0.02 eV on average (1%), and 0.19 at most. In 27 cases on nine crystalline faces, a slab half as thick again moved it by 0.01 eV on average (1%) and 0.08 at most, but on rutile TiO₂(110) the thickness moved it by up to 0.3 eV (12%).", "adsorption_energy_eV": {"r²SCAN+rVV10": -1.0, "rev-vdW-DF2": -0.83, "RPBE-D3": -0.68, "HSE06-D3": -0.92, "ωB97M-V": -0.95}, "agreement": "The 5 functionals agree on the sign. They span 0.32 eV, or 32% of r²SCAN+rVV10's value.", "log10_of_the_desorption_rate_per_s": {"about": "Only an estimate, which takes the binding energy for the barrier. Its prefactor of 1e15 per second is assumed, and could be off by two or three powers of ten. Each 0.1 eV of error in the energy is about another, and r²SCAN+rVV10 mostly binds too strongly, so the true rate is probably higher, and may lie outside the range. A reaction may come first.", "150 °C": {"r²SCAN+rVV10": 3, "range_over_the_functionals": [3, 7]}, "300 °C": {"r²SCAN+rVV10": 6, "range_over_the_functionals": [6, 9]}}, "in_r²SCAN+rVV10": {"geometry": {"about": "A bond here is a distance within 0.4 Å of the sum of two covalent radii, or 0.3 Å with H.", "binding": "Its O is bonded to 1 In of the surface. It donates 1 hydrogen bond.", "bonds_to_the_surface": {"adsorbate O (which had bonds to 2 H) to surface In (which had bonds to 5 O)": {"ang": [2.35], "bond_index_ICOBI": [0.26]}}, "hydrogen_bonds_ang": [{"adsorbate O–H···O": 1.69}], "height_of_its_lowest_O_over_the_outermost_O_ang": 1.19, "its_most_changed_bonds_free_and_adsorbed_ang": {"O–H": [[0.96, 1.008], [0.96, 0.964]]}, "angles_free_and_adsorbed_deg": {"at its bonded O": [[104.4], [106.2]]}, "largest_move_in_the_slab_but_for_H_ang": {"O": 0.07}, "shortest_distance_to_its_periodic_images_ang": 12.98}, "parts_of_the_energy_eV": {"straining_the_slab": 0.07, "straining_the_adsorbate": 0.06, "joining_the_two_in_those_shapes": -1.13}, "rVV10's_term_within_the_whole_eV": -0.11, "bader_charges_e": {"net_on_the_adsorbate's_atoms": 0.01, "at_its_closest_bonds_before_and_after": {"adsorbate O (which had bonds to 2 H)": [-1.14, -1.22], "surface In (which had bonds to 5 O)": [1.89, 1.95]}}, "dipole_of_the_free_adsorbate_debye": 1.84, "shift_of_the_vacuum_level_on_adsorption_eV": -0.23, "vibrations": {"about": "Harmonic and unscaled. The slab is fixed. Modes against the surface are rough, and those under 100 cm⁻¹ aren't listed.", "free_per_cm": [3914, 3808, 1639], "adsorbed_per_cm": [3811, 2966, 1625, 933, 546, 455, 240, 159], "change_of_zero_point_energy_on_adsorption_eV": 0.09}, "structure": {"about": "In Å, from the slab's nearest atom, with z along the outward normal.", "cell_ang": [[14.324, 0.0, 0.0], [-7.162, 12.405, 0.0], [0.0, 0.0, 25.0]], "adsorbate": ["O -2.22 0.42 1.17", "H -1.26 0.11 1.12", "H -2.23 1.13 1.82"], "nearest_atoms_of_the_slab": ["O 0.00 0.00 0.00", "In -1.60 1.18 -0.96", "O -1.71 3.27 -0.38", "O -1.93 -0.73 -1.88", "In -0.07 -1.82 -1.14", "O -3.57 1.71 -1.66", "In 1.73 0.99 -0.82", "O -1.62 -3.17 -0.53", "In -3.34 -2.30 -1.34", "O 0.10 1.93 -2.06"]}}, "orbital_levels_from_the_vacuum_eV": {"about": "A thin slab's edges differ from a thick crystal's, and may be those of either face. An empty level within 1.2 eV of the vacuum is left out.", "r²SCAN+rVV10": {"clean_slab_over_the_whole_zone": {"highest_filled": -6.5, "lowest_empty": -5.09}, "free_adsorbate": {"highest_filled": -7.59}, "with_the_adsorbate_on_the_mesh": {"highest_filled": -6.29, "lowest_empty": -4.85, "shares_of_those_on_the_adsorbate": [0.0, 0.01]}}, "HSE06": {"clean_slab_over_the_whole_zone": {"highest_filled": -7.18, "lowest_empty": -4.79}, "free_adsorbate": {"highest_filled": -8.68}, "with_the_adsorbate_on_the_mesh": {"highest_filled": -6.97, "lowest_empty": -4.56, "shares_of_those_on_the_adsorbate": [0.0, 0.01]}}}, "runs_below": "They are those on the slab with its adsorbate, and any that ran out of memory. The references' had like inputs, and are left out with their warnings. The first steps were stopped after six on purpose, which the DFT code can call a failure.", "run_times": ["search for poses with the learned potential PET-MAD-S 1.6.0 and D3 (123 atoms): 1,111 s on 16 vCPUs (AMD EPYC).", "r²SCAN+rVV10 first steps from several poses in the DFT code, 3 runs (123 atoms): 202 to 449 s each on 8 vCPUs (AMD EPYC).", "r²SCAN+rVV10 relaxation, 4 runs (123 atoms): 49 to 244 s each on 8 vCPUs (AMD EPYC).", "r²SCAN+rVV10 forces at displaced structures, for vibrations, in the DFT code (123 atoms): 628 s on 8 vCPUs (AMD EPYC).", "r²SCAN+rVV10 single point (123 atoms): 344 s on 8 vCPUs (AMD EPYC).", "rev-vdW-DF2 and RPBE single points (123 atoms): 69 s on 8 vCPUs (AMD EPYC).", "HSE06 single point (123 atoms): 17 s on one H200.", "ωB97M-V single point (123 atoms): 27 s on one H200."]}